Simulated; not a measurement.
{"formula": "K(H3PO4)(H2PO4)", "space_group": "P2_1/c", "property": "effective masses", "method": {"name": "r²SCAN without spin–orbit coupling or phonons, as the bare bands' conductivity masses, averaged over each edge's carriers at 300 K", "program": "The DFT code and BoltzTraP2 26.3.1", "known_error": "We have no test on bands as narrow as its holes', whose masses depend strongly on the functional, and whose real carriers often hop as small polarons, while in our tests the electrons' masses of 12 semiconductors were 8% off HSE06's."}, "notes": ["A carrier's mass is the harmonic mean over directions.", "The distance to the next band is the least at one k-point, among the states within 0.1 eV of the edge.", "Coordinates of k are in the reciprocal axes of the conventional cell.", "The remaining notes are on the crystal's structure and ground state.", "The gap in r²SCAN is typically 20 to 30% too narrow, by our tests."], "structure": {"cell": {"a": 7.86, "b": 10.654, "c": 9.596, "beta": 114.74}, "sites": [["K", "4e", 0.2141, 0.1262, 0.1349], ["H", "4e", 0.0215, 0.708, 0.6773], ["H", "4e", 0.1247, 0.0301, 0.4504], ["H", "4e", 0.3036, 0.581, 0.3688], ["H", "4e", 0.4379, 0.077, 0.694], ["H", "4e", 0.4307, 0.7444, 0.0194], ["P", "4e", 0.1171, 0.068, 0.7285], ["P", "4e", 0.3475, 0.7221, 0.711], ["O", "4e", 0.0727, 0.4953, 0.8386], ["O", "4e", 0.0842, 0.1999, 0.7788], ["O", "4e", 0.1408, 0.7113, 0.6093], ["O", "4e", 0.2079, 0.0764, 0.6184], ["O", "4e", 0.243, 0.4996, 0.3816], ["O", "4e", 0.4008, 0.7023, 0.3575], ["O", "4e", 0.4233, 0.5835, 0.7513], ["O", "4e", 0.4571, 0.7137, 0.1257]], "relaxed_in": "r²SCAN", "starting_structure": "a calculated one from the Materials Project"}, "values": {"electron_mass_mₑ": 0.54, "electron_masses_by_direction_mₑ": {"at 10° from a": 0.53, "at 10° from the normal to the ab plane": 0.54, "along b": 0.56}, "electron_density_of_states_mass_mₑ": 0.54, "effective_density_of_conduction_states_at_300_K_per_cm3": 9.9e+18, "conduction_bottom_at": "Γ", "distance_to_the_next_conduction_band_eV": 1.2, "hole_mass_mₑ": 12, "hole_masses_by_direction_mₑ": {"at 18° from c": 6.6, "at 18° from the normal to the bc plane": 18, "along b": 28}, "hole_density_of_states_mass_mₑ": 12, "effective_density_of_valence_states_at_300_K_per_cm3": 1.1e+21, "valence_top_at": "zone-boundary point k = (0, 0.5, 0.5)", "distance_to_the_next_valence_band_eV": 0.0}, "ground_state": {"method": "r²SCAN", "program": "dft", "energy_above_hull_meV_per_atom": 0, "magnetic_order": "none"}, "notes_on_the_results": {"notes": ["Two bands meet at the valence top, to within 5 meV."]}, "run_times": {"this_property": ["r²SCAN single point with band energies, 5 runs (64 atoms, 20 k-points): from 23 s (bands at 32 k-points) to 2.5 min (bands at 320 k-points) on 16 vCPUs (AMD EPYC), summing to 7.7 min.", "BoltzTraP2, band interpolation and Boltzmann transport (64 atoms, 12 bands, 368 irreducible k-points): 4 s on 4 vCPUs (Intel Xeon).", "Together these used 2.1 vCPU-hours."]}}